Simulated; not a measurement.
{"formula": "Rb2BaCdSb2", "space_group": "Pmc2_1", "property": "Bader charges", "method": {"name": "r²SCAN+rVV10, with Bader's analysis of the density", "program": "our DFT code", "known_error": "In our tests on over 100 crystals, our DFT code's and VASP's mean charges of an element differed by 0.01 e in the median, and by about 0.3 e at most, in perchlorates, where our DFT code's match a calculation with all the electrons."}, "notes": ["Sites are numbered by element in the order of the structure's list, and are given only where an element's atoms differ by 0.05 e or more.", "A Bader charge is not an oxidation state: in a salt it's usually smaller, and in an alloy it also counts how the atoms share the space.", "Our own script averages the atoms' charges, and gives any maximum of the density on a bond between two like atoms of a non-metal or metalloid to those atoms.", "The values leave out spin–orbit coupling.", "The remaining notes are on the crystal's structure and ground state.", "Without spin–orbit coupling, a narrow gap in r²SCAN+rVV10 of a compound of Sb, Te, Hg or Tl can be too wide as well as too narrow.", "With spin–orbit coupling a gap in r²SCAN+rVV10 is usually too narrow, so it needn't be nearer the real one than the gap without."], "values": {"mean_charges_e": {"Rb": 0.7, "Ba": 1.28, "Cd": 0.16, "Sb": -1.42}, "charges_of_unlike_sites_e": {"Sb1": -1.38, "Sb2": -1.45}, "mean_basin_volumes_Å3": {"Rb": 30.5, "Ba": 29.8, "Cd": 27.8, "Sb": 51.5}}, "structure": {"cell": {"a": 5.118, "b": 10.149, "c": 8.528}, "sites": [["Rb", "2a", 0, 0.1588, 0], ["Rb", "2b", 0.5, 0.0755, 0.316], ["Ba", "2a", 0, 0.4544, 0.333], ["Cd", "2b", 0.5, 0.3279, 0.6801], ["Sb", "2a", 0, 0.1917, 0.5943], ["Sb", "2b", 0.5, 0.3926, 0.0448]], "relaxed_in": "r²SCAN+rVV10", "starting_structure": "a calculated one, made by putting other elements into a structure from the Materials Project or the Crystallography Open Database and relaxing it with the learned potential PET-OMat"}, "ground_state": {"method": "r²SCAN+rVV10", "program": "our DFT code", "energy_above_hull_meV_per_atom": 0, "magnetic_order": "none"}, "run_times": {"this_property": ["Our DFT code, r²SCAN+rVV10 single point with Bader charges (12 atoms, 90 k-points): 59 s on 4 vCPUs (AMD EPYC)."]}}